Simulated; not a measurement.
{"formula": "FeNi3", "space_group": "C2/m", "property": "orbital make-up of the electronic states", "method": {"name": "r²SCAN, with Löwdin's projections of the states", "program": "our DFT code", "known_error": "In our tests on 61 crystals, our DFT code and VASP agreed within 0.05 eV on a centre and 1 point on a share nine times in ten, but another choice of orbitals often changes a share by 10 to 60% of itself, and typically moves a centre by 0.1 eV, or by 0.3 for an early metal's d and 0.7 for a metal's p."}, "notes": ["Our DFT code projects the states on free atoms' orbitals, made orthogonal by Löwdin's method, and our own script averages over energy, so counts and shares are approximate.", "A shell's centre is the mean energy of the middle 80% of its filled states, over all its element's atoms, and its marks are the means around their 10% and 90% points. Its count includes its share of the bonds, so a formally empty shell has one too.", "Energies are from the Fermi level, and states are counted down to −12 eV. A shell may have gaps between its marks, so its centre is a mean and needn't be a level. Weight in a distant band can pull a mark far out, and the centre too.", "Densities of states are of both spins, and are converged to about 5%, except beside narrow peaks and in dips. Those at the Fermi level are averaged over about 0.1 eV, so beside a steep edge they take in its tail.", "The rest of the states lies in shells that aren't named, such as most elements' outer s, or in no orbital, as between the atoms. Most metals' empty p shells aren't projected on, so their neighbours' counts and shares take in part of that weight.", "The remaining notes are on the crystal's structure and ground state.", "r²SCAN puts the magnetic metals Cr, Fe and Co too low in energy beside many of their compounds, so one that has been made can seem unstable, most of all where that element is among its competing phases.", "r²SCAN can give a metal moments that are too large, or that the real one lacks, and can choose the wrong order."], "values": {"filled_shells": {"Fe 3d": {"electrons_per_atom": 6.6, "centre_eV": -3.32, "lower_mark_eV": -5.2, "upper_mark_eV": -1.1}, "Ni 3d": {"electrons_per_atom": 8.8, "centre_eV": -2.36, "lower_mark_eV": -4.3, "upper_mark_eV": -0.9}}, "states_at_the_fermi_level_per_eV_per_atom": 0.95, "mean_states_per_eV_per_atom_in_ranges_from_the_fermi_level": {"−1.5 to 0 eV": 1.49, "−0.3 to 0 eV": 0.96, "0 to 0.3 eV": 0.97, "0 to 1.5 eV": 0.82}, "shares_at_the_fermi_level_percent": {"Ni 3d": 72, "Fe 3d": 17, "the rest": 11}, "states_at_the_fermi_level_per_eV_per_atom_of_its_element": {"Fe 3d": 0.66, "Ni 3d": 0.91}}, "structure": {"cell": {"a": 8.225, "b": 2.484, "c": 4.32, "beta": 99.79}, "sites": [["Fe", "2a", 0, 0, 0], ["Ni", "2d", 0, 0.5, 0.5], ["Ni", "4i", 0.2495, 0, 0.7445]], "relaxed_in": "r²SCAN", "starting_structure": "a calculated one from the Alexandria database"}, "ground_state": {"method": "r²SCAN", "program": "our DFT code", "energy_above_hull_meV_per_atom": 83, "magnetic_order": "ferromagnetic"}, "notes_on_the_results": {"notes": ["Within 1.5 eV of the Fermi level the density of states, per eV and atom and averaged over about 0.1 eV, is highest (2.98) at −1.25 eV. Within 1.5 eV of the Fermi level it is lowest (0.58) at the upper end of that range.", "The remaining notes are on the crystal's structure and ground state.", "The crystal lies 83 meV per atom above another structure of this formula, a measured one (COD 9013941) in space group Pm-3m."]}, "run_times": {"this_property": ["Our DFT code, r²SCAN single point with density of states (4 atoms, 1,800 k-points, 11,664-point k-mesh for the density of states, spin-polarised): 63 s on 16 vCPUs (AMD EPYC)."]}}